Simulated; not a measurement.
{"formula": "TlGeBrF2", "space_group": "P2_1/m", "property": "band gap", "method": {"name": "HSE06, without phonons or spin–orbit coupling, but for the values that name the coupling", "program": "dft", "known_error": "In our tests on 150 semiconductors to which it gave 1 to 4 eV, HSE06 missed the measured gap by 0.3 eV on average, and was up to about 1 eV too narrow in ionic ones."}, "notes": ["HSE06's band edges were sought on its k-mesh, at points where the ground state's bands lie at or near their edges, and where its own levels pointed to a narrower gap. So a place that symmetry doesn't fix is usually taken from those bands, and is only rough.", "The change that spin–orbit coupling makes to the gap is from HSE06 made self-consistent with it.", "In our tests on five halides of Tl or Pb, HSE06's gap with the coupling was 0.4 to 1.0 eV narrower than the measured one.", "Coordinates of k are in the reciprocal axes of the conventional cell."], "values": {"band_gap_eV": 3.83, "gap_type": "indirect", "valence_top_at": "zone-boundary point k = (0.5, 0, 0)", "conduction_bottom_at": "near k = (0.37, 0.01, 0.12)", "least_direct_gap_eV": 3.95, "least_direct_gap_at": "near k = (0.42, 0.01, 0.07)", "band_gap_with_spin_orbit_eV": 3.71, "least_direct_gap_with_spin_orbit_eV": 3.84}, "structure": {"cell": {"a": 5.772, "b": 6.136, "c": 7.239, "beta": 114.04}, "sites": [["Tl", "2e", 0.1815, 0.25, 0.3453], ["Ge", "2e", 0.3315, 0.25, 0.8947], ["Br", "2e", 0.7559, 0.25, 0.8404], ["F", "4f", 0.2077, 0.0367, 0.7027]], "relaxed_in": "r²SCAN+rVV10", "starting_structure": "a calculated one, made by putting other elements into a structure from the Materials Project or the Crystallography Open Database and relaxing it with the learned potential PET-OMat"}, "ground_state": {"method": "r²SCAN+rVV10", "program": "dft", "energy_above_hull_meV_per_atom": 63, "band_gap_eV": 3.28, "band_gap_with_spin_orbit_eV": 3.15, "magnetic_order": "none"}, "notes_on_the_results": {"notes": ["At their nearest, the two edges' k-points lie 0.15 Å⁻¹ apart."]}, "run_times": {"this_property": ["HSE06 single point with band energies, 2 runs (10 atoms): 14 s (24 k-points, bands at 5 k-points) and 15 s (20 k-points, bands at 4 k-points) on 16 vCPUs (Intel Xeon).", "HSE06+SOC single point with band energies (10 atoms, 20 k-points, bands at 4 k-points): 87 s on 16 vCPUs (Intel Xeon).", "Together these used 31 vCPU-minutes."]}}